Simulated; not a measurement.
{"about": "The threshold displacement energy is the least kinetic energy that one atom of a crystal has to be given for a defect to be left behind. It decides which ions and electrons damage the crystal in plasma etching, ion implantation and electron microscopy, and it depends strongly on the direction of the kick. This record gathers one atom's thresholds in all the directions that were calculated, each of which has a record of its own. Simulators of implantation and radiation damage take the mean over directions. The damage may be among any of the crystal's elements, and not only the struck one.", "case": "In, bonded to 4 P, in InP (zinc blende structure)", "method": "Born–Oppenheimer molecular dynamics in r²SCAN, in VASP (plane waves to 300 eV, the PAW files In_d_GW, P, one mean-value k-point, no spin, and Gaussian smearing of 0.1 eV), in a cell of 144 atoms at the lattice constants of r²SCAN. One atom of the relaxed crystal is given the kick, and our own velocity Verlet integrator moves the atoms on VASP's forces. Friction on the half of the atoms that lie farthest from the kick stands in for the rest of the crystal. A trajectory ends once every atom is back on a site of its own element, though not necessarily its first one, or once the damage has stopped changing. What is left is then relaxed, and counts as damage if an atom is still out of place and the cell lies over 0.5 eV above the perfect one. The kick is raised in strides of 20%, or more while no atom gets far, and the first stride that leaves damage is halved. Where an atom first went over 1.8 bonds and came back, at under two thirds of the threshold, the kicks 9.5% on either side are tried too.", "limits": "The nuclei are classical and start at rest, with no thermal or zero-point motion, which would blur the threshold. The electrons stay in their lowest state without spin, so excited states and doping play no part. The cell as a whole is neutral, though a vacancy and an interstitial in it can take opposite charges. Damage counts as lasting if it's still there at the end, however small the barrier to its healing, so much of it may not survive at room temperature. A stronger kick doesn't always leave more damage, and a narrow window of damage can be missed between the kicks that were tried, or below them.", "tests_of_the_method": "The cell's size, the friction and the rules for ending a trajectory were tested without DFT, on 180 thresholds in eight classical models of Si, diamond, SiC, GaN, CdTe, quartz and MgO, against longer runs in cells of about 4,000 atoms with no friction, and with the damage relaxed in both. Of the thresholds for any damage, 60% were the same and 86% within 20%, but 8% differed by over a factor of 1.5, and those for a vacancy and an interstitial did about as well. In the same models a search in steps of 9.5% found a lower window of damage in a tenth of the cases, a median 30% lower. The PAW files' errors at short range are from two free atoms' energy in r²SCAN, in VASP at 400 eV, less that with all electrons, in PySCF. Of 24 relaxed vacancy–interstitial pairs that were drawn at random (in Al2O3, AlN, GaAs, Ge, MgO, Si3N4, SiC, SiGe, SiO2), and run for 0.5 ps at about 250 K, 24 lasted. ", "lab_check": "In tetrahedral semiconductors this method passed its check against measurements. It sets r²SCAN's least threshold for a vacancy and an interstitial, over 10 to 16 directions, against one study's least threshold for each atom, as measured by irradiation with electrons: Si in Si, 10.4 against 12.9 eV (−19%, Loferski and Rappaport, Phys. Rev. 111, 432 (1958)); Ge in Ge, 9.52 against 14.5 eV (−34%, Loferski and Rappaport, Phys. Rev. 111, 432 (1958)); C in diamond, 31.1 against 35 eV (−11%, Phys. Rev. B 14, 3690 (1976)); C in SiC (3C), 18 against 21 eV (−14%, Limoge, C. R. Physique 9, 370 (2008)); As in GaAs, 10.4 against 10 eV (+4%, Barry et al., IEEE Trans. Nucl. Sci. 37, 1726 (1990)); P in InP, 10.4 against 8 eV (+30%, Massarani and Bourgoin, Phys. Rev. B 34, 2470 (1986)); Ga in GaN, 23.7 against 19 eV (+25%, IEEE Trans. Nucl. Sci. (2002)). The median error is 19%, against a pass mark of 25%. Of the 13 pairs whose measured values differ by a factor of 1.5 or more, 11 are in the right order, against a mark of 80%, and the error in their log ratios is 32% of those ratios' size, against a mark of 50%. Our rule for an empty site was changed after InP's first results had been seen. That is 7 of the 14 atoms that were planned, and the rest were left out for their cost and their little use in chips. Indium in InP wasn't among them, as its two measurements disagree (3 to 4 eV, and 6.7), but our 10.4 eV is at least 55% over both, and with 6.7 the pairs' order would just miss its mark. Our damage may be among any element and has to last only a picosecond or less, whereas a measurement is put down to one element, and sees only defects that last far longer.", "crystal_in_r²SCAN": {"name": "InP (zinc blende structure)", "axes_in_which_directions_are_indexed_Å": {"a": [5.902, 0.0, 0.0], "b": [0.0, 5.902, 0.0], "c": [0.0, 0.0, 5.902]}, "volume_per_atom_Å³": 25.7, "masses_Da": {"In": 114.82, "P": 30.97}, "shortest_distance_between_the_supercell's_images_Å": 17.2, "the_struck_atom's_bonds_Å": {"P": [2.56, 2.56, 2.56, 2.56]}, "the_struck_atom's_Bader_charge": 0.93, "mean_Bader_charges": {"In": 0.93, "P": -0.93}}, "threshold_in_r²SCAN_for_any_lasting_damage": {"least_found": {"eV": 10.4, "direction": "about 3° off [−1 −1 −1], 68° from pointing at a bonded neighbour"}, "mean_over_random_directions": {"eV": 18.9, "standard_error_eV": 2.3, "standard_error_as_percent": 12, "directions": 6, "note": "In 2 of its 6 directions, the kick empties a site of another element, and none of In."}}, "threshold_in_r²SCAN_for_a_vacancy_and_an_interstitial": {"least_found": {"eV": 10.4, "direction": "about 3° off [−1 −1 −1], 68° from pointing at a bonded neighbour"}, "mean_over_random_directions": {"eV": 20.9, "standard_error_eV": 2.7, "standard_error_as_percent": 13, "directions": 6, "note": "In 2 of its 6 directions, the kick empties a site of another element, and none of In."}}, "by_direction_in_r²SCAN": [{"direction": "about 3° off [1 0 0], 53° from pointing at a bonded neighbour", "unit_vector": [0.999, 0.008, -0.052], "for_any_lasting_damage_eV": 16.4, "for_a_vacancy_and_an_interstitial_eV": 16.4}, {"direction": "about 3° off [1 1 1], 3° from pointing at a bonded neighbour", "unit_vector": [0.612, 0.579, 0.538], "for_any_lasting_damage_eV": 11.4, "for_a_vacancy_and_an_interstitial_eV": 11.4}, {"direction": "about 3° off [−1 −1 −1], 68° from pointing at a bonded neighbour", "unit_vector": [-0.579, -0.539, -0.612], "for_any_lasting_damage_eV": 10.4, "for_a_vacancy_and_an_interstitial_eV": 10.4, "doubts": ["Some of these results are doubtful; see the notes after them."], "notes_on_the_results": {"doubts": ["At 9.95 eV the total energy drifted by +0.5 eV, or 5% of the kick.", "At 10.9 eV the total energy drifted by -0.4 eV, or 4% of the kick."]}}, {"direction": "about 3° off [1 1 0], 38° from pointing at a bonded neighbour", "unit_vector": [0.698, 0.714, -0.051], "for_any_lasting_damage_eV": 23.7, "for_a_vacancy_and_an_interstitial_eV": 23.7, "doubts": ["Some of these results are doubtful; see the notes after them."], "notes_on_the_results": {"doubts": ["At 24.8 eV the atoms were still rearranging when the time ran out."]}}, {"direction": "random direction 1, along [−1 1 0.2], 43° from pointing at a bonded neighbour", "unit_vector": [-0.699, 0.702, 0.137], "for_any_lasting_damage_eV": 26.0, "for_a_vacancy_and_an_interstitial_eV": 26.0}, {"direction": "random direction 2, along [−1 0.15 0.55], 46° from pointing at a bonded neighbour", "unit_vector": [-0.869, 0.134, 0.476], "for_any_lasting_damage_eV": 16.4, "for_a_vacancy_and_an_interstitial_eV": 28.4, "doubts": ["Some of these results are doubtful; see the notes after them."], "notes_on_the_results": {"doubts": ["At 17.2 eV a site of P is filled only by an atom of In that is 0.50 bonds from it, and could also be called empty, so the threshold for a vacancy may rest on our rule for an empty site.", "At 20.6 eV a site of P is filled only by an atom of In that is 0.51 bonds from it, and could also be called empty, so the threshold for a vacancy may rest on our rule for an empty site."]}}, {"direction": "random direction 3, along [−1 −0.72 0.65], 11° from pointing at a bonded neighbour", "unit_vector": [-0.719, -0.515, 0.467], "for_any_lasting_damage_eV": 16.4, "for_a_vacancy_and_an_interstitial_eV": 16.4, "note": "The site that is emptied is one of P."}, {"direction": "random direction 4, along [0.34 0.92 −1], 49° from pointing at a bonded neighbour", "unit_vector": [0.245, 0.656, -0.714], "for_any_lasting_damage_eV": 13.7, "for_a_vacancy_and_an_interstitial_eV": 13.7}, {"direction": "random direction 5, along [0.27 −0.77 1], 48° from pointing at a bonded neighbour", "unit_vector": [0.209, -0.595, 0.777], "for_any_lasting_damage_eV": 15.0, "for_a_vacancy_and_an_interstitial_eV": 15.0}, {"direction": "random direction 6, along [1 1 0.17], 28° from pointing at a bonded neighbour", "unit_vector": [0.7, 0.704, 0.12], "for_any_lasting_damage_eV": 26.0, "for_a_vacancy_and_an_interstitial_eV": 26.0, "note": "The site that is emptied is one of P."}], "structures": {"about": "Lengths are in Å, positions are Cartesian, and atoms are counted from 0.", "primitive_cell": {"symbols": ["In", "P"], "cell": [[0.0, 2.951, 2.951], [2.951, 0.0, 2.951], [2.951, 2.951, 0.0]], "positions": [[5.9021, 2.951, 2.951], [1.4755, 1.4755, 1.4755]]}, "struck_atom_of_the_primitive_cell": 0, "supercell_in_primitive_vectors": [[-5, 2, 2], [-2, 5, -1], [2, 1, -5]], "struck_atom_of_the_supercell": {"number": 0, "starts_at": [20.657, -8.853, 0.0]}}, "run_times": ["a leg of a r²SCAN trajectory in VASP, 290 runs (144 atoms): 975 to 8,049 s each on 32 vCPUs (AMD EPYC, Intel Xeon).", "r²SCAN relaxation after a trajectory, in VASP, 17 runs (144 atoms): 1,133 to 4,337 s each on 32 vCPUs (AMD EPYC, Intel Xeon).", "a leg of a trajectory in VASP, with no result as it passed its time limit: 18,004 s on 32 vCPUs (AMD EPYC).", "a leg of a r²SCAN trajectory in VASP (144 atoms): 7,273 s on 60 vCPUs (Intel Xeon)."]}